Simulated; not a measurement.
{"series": "Core levels after adsorption of aniline on monoclinic ZrO₂(-111)", "what_changes": "how the surface is ended", "about": "These values are gathered from the members' own records, and the series may have further members that aren't given here. A pair of members is compared in the methods that have both. The methods disagree on it if two put it in opposite orders, each by more than any stated margin, and it's otherwise too close to tell if one is within that margin. Signs are counted likewise. A percentage is null where the mean size is within the margin. Agreement between methods doesn't show that they're right.", "quantities": [{"quantity": "N 1s binding energy from the clean face's vacuum level, in eV", "methods_and_checks": ["Plane-wave PAW DFT in VASP 6.6.1, as the difference of total energies with and without a core hole, corrected on a surface for the hole's periodic images. Each functional takes the same structure, which r²SCAN+rVV10 in our DFT code relaxed, mostly from a learned potential's proposal. Each element's binding energies are tied to one measured line, so the functionals' agreement on their size shows little, and it's their changes between members that test them. The runs have a frozen core, and on our test molecules r²SCAN's 2p shifts of Al, Si, P and S were on average 6 to 7% larger than all-electron PySCF's, by up to 0.6 eV, and some metals' were off by as large a share or more. A small shift whose initial- and final-state parts nearly cancel can be off by a larger one. A member with unlike atoms of an element gives the sort that its note names. Unless the quantity names an element, that atom can be of another element from one member to the next, as the one that binds comes first. Outside metals each face has its own zero, its vacuum level, so a change of binding energy between faces includes that of their potentials, and spectra wouldn't show it as it stands. Members can differ in their site and coverage, and their own records have the known errors."], "members": [{"member": "bare monoclinic ZrO₂(-111)", "note": "1s of N in aniline, bonded to 2 H and C, and to Zr of the surface; its sort is unchecked against measurements", "r²SCAN": 405.29, "HSE06": 405.35, "PBEsol": 405.27}, {"member": "hydroxylated monoclinic ZrO₂(-111), with 4.5 bridging OH per nm²", "note": "1s of N in aniline, bonded to 2 H and C, and to Zr of the surface; its sort is unchecked against measurements", "r²SCAN": 404.4, "HSE06": 404.46, "PBEsol": 404.39}], "agreement": {"margin": 0.1, "all methods": {"on_each_member's_sign": {"agree": 2, "disagree": 0}, "on_each_pair's_order": {"agree": 1, "disagree": 0}}, "HSE06 against r²SCAN": {"on_each_member's_sign": {"agree": 2, "disagree": 0}, "on_each_pair's_order": {"agree": 1, "disagree": 0}, "mean_difference": 0.06, "mean_absolute_difference_as_percent_of_the_mean_size": 0.0, "mean_absolute_difference_in_changes_between_members_as_percent_of_their_mean_size": 0.0}, "PBEsol against r²SCAN": {"on_each_member's_sign": {"agree": 2, "disagree": 0}, "on_each_pair's_order": {"agree": 1, "disagree": 0}, "mean_difference": -0.015, "mean_absolute_difference_as_percent_of_the_mean_size": 0.0, "mean_absolute_difference_in_changes_between_members_as_percent_of_their_mean_size": 1.1}}}, {"quantity": "shift from free aniline's N bonded to 2 H and C, in eV", "methods_and_checks": ["Plane-wave PAW DFT in VASP 6.6.1, as the difference of total energies with and without a core hole, corrected on a surface for the hole's periodic images. Each functional takes the same structure, which r²SCAN+rVV10 in our DFT code relaxed, mostly from a learned potential's proposal. Each element's binding energies are tied to one measured line, so the functionals' agreement on their size shows little, and it's their changes between members that test them. The runs have a frozen core, and on our test molecules r²SCAN's 2p shifts of Al, Si, P and S were on average 6 to 7% larger than all-electron PySCF's, by up to 0.6 eV, and some metals' were off by as large a share or more. A small shift whose initial- and final-state parts nearly cancel can be off by a larger one. A member with unlike atoms of an element gives the sort that its note names. Unless the quantity names an element, that atom can be of another element from one member to the next, as the one that binds comes first. Outside metals each face has its own zero, its vacuum level, so a change of binding energy between faces includes that of their potentials, and spectra wouldn't show it as it stands. Members can differ in their site and coverage, and their own records have the known errors."], "members": [{"member": "bare monoclinic ZrO₂(-111)", "note": "1s of N in aniline, bonded to 2 H and C, and to Zr of the surface; counted from free aniline's N bonded to 2 H and C; its sort is unchecked against measurements", "r²SCAN": 0.0, "HSE06": 0.07, "PBEsol": -0.04}, {"member": "hydroxylated monoclinic ZrO₂(-111), with 4.5 bridging OH per nm²", "note": "1s of N in aniline, bonded to 2 H and C, and to Zr of the surface; counted from free aniline's N bonded to 2 H and C; its sort is unchecked against measurements", "r²SCAN": -0.88, "HSE06": -0.82, "PBEsol": -0.91}], "agreement": {"margin": 0.1, "all methods": {"on_each_member's_sign": {"agree": 1, "disagree": 0, "too_close_to_tell": 1}, "on_each_pair's_order": {"agree": 1, "disagree": 0}}, "HSE06 against r²SCAN": {"on_each_member's_sign": {"agree": 1, "disagree": 0, "too_close_to_tell": 1}, "on_each_pair's_order": {"agree": 1, "disagree": 0}, "mean_difference": 0.065, "mean_absolute_difference_as_percent_of_the_mean_size": 14.8, "mean_absolute_difference_in_changes_between_members_as_percent_of_their_mean_size": 1.1}, "PBEsol against r²SCAN": {"on_each_member's_sign": {"agree": 1, "disagree": 0, "too_close_to_tell": 1}, "on_each_pair's_order": {"agree": 1, "disagree": 0}, "mean_difference": -0.035, "mean_absolute_difference_as_percent_of_the_mean_size": 8.0, "mean_absolute_difference_in_changes_between_members_as_percent_of_their_mean_size": 1.1}}}, {"quantity": "C 1s binding energy from the clean face's vacuum level, in eV", "methods_and_checks": ["Plane-wave PAW DFT in VASP 6.6.1, as the difference of total energies with and without a core hole, corrected on a surface for the hole's periodic images. Each functional takes the same structure, which r²SCAN+rVV10 in our DFT code relaxed, mostly from a learned potential's proposal. Each element's binding energies are tied to one measured line, so the functionals' agreement on their size shows little, and it's their changes between members that test them. The runs have a frozen core, and on our test molecules r²SCAN's 2p shifts of Al, Si, P and S were on average 6 to 7% larger than all-electron PySCF's, by up to 0.6 eV, and some metals' were off by as large a share or more. A small shift whose initial- and final-state parts nearly cancel can be off by a larger one. A member with unlike atoms of an element gives the sort that its note names. Unless the quantity names an element, that atom can be of another element from one member to the next, as the one that binds comes first. Outside metals each face has its own zero, its vacuum level, so a change of binding energy between faces includes that of their potentials, and spectra wouldn't show it as it stands. Members can differ in their site and coverage, and their own records have the known errors."], "members": [{"member": "bare monoclinic ZrO₂(-111)", "note": "1s of C in aniline, bonded to 2 C and N; its sort is unchecked against measurements", "r²SCAN": 291.23, "HSE06": 291.31, "PBEsol": 291.25}, {"member": "hydroxylated monoclinic ZrO₂(-111), with 4.5 bridging OH per nm²", "note": "1s of C in aniline, bonded to 2 C and N; its sort is unchecked against measurements", "r²SCAN": 290.58, "HSE06": 290.67, "PBEsol": 290.6}], "agreement": {"margin": 0.1, "all methods": {"on_each_member's_sign": {"agree": 2, "disagree": 0}, "on_each_pair's_order": {"agree": 1, "disagree": 0}}, "HSE06 against r²SCAN": {"on_each_member's_sign": {"agree": 2, "disagree": 0}, "on_each_pair's_order": {"agree": 1, "disagree": 0}, "mean_difference": 0.085, "mean_absolute_difference_as_percent_of_the_mean_size": 0.0, "mean_absolute_difference_in_changes_between_members_as_percent_of_their_mean_size": 1.5}, "PBEsol against r²SCAN": {"on_each_member's_sign": {"agree": 2, "disagree": 0}, "on_each_pair's_order": {"agree": 1, "disagree": 0}, "mean_difference": 0.02, "mean_absolute_difference_as_percent_of_the_mean_size": 0.0, "mean_absolute_difference_in_changes_between_members_as_percent_of_their_mean_size": 0.0}}}, {"quantity": "shift from free aniline's C bonded to N and 2 C, in eV", "methods_and_checks": ["Plane-wave PAW DFT in VASP 6.6.1, as the difference of total energies with and without a core hole, corrected on a surface for the hole's periodic images. Each functional takes the same structure, which r²SCAN+rVV10 in our DFT code relaxed, mostly from a learned potential's proposal. Each element's binding energies are tied to one measured line, so the functionals' agreement on their size shows little, and it's their changes between members that test them. The runs have a frozen core, and on our test molecules r²SCAN's 2p shifts of Al, Si, P and S were on average 6 to 7% larger than all-electron PySCF's, by up to 0.6 eV, and some metals' were off by as large a share or more. A small shift whose initial- and final-state parts nearly cancel can be off by a larger one. A member with unlike atoms of an element gives the sort that its note names. Unless the quantity names an element, that atom can be of another element from one member to the next, as the one that binds comes first. Outside metals each face has its own zero, its vacuum level, so a change of binding energy between faces includes that of their potentials, and spectra wouldn't show it as it stands. Members can differ in their site and coverage, and their own records have the known errors."], "members": [{"member": "bare monoclinic ZrO₂(-111)", "note": "1s of C in aniline, bonded to 2 C and N; counted from free aniline's C bonded to N and 2 C; its sort is unchecked against measurements", "r²SCAN": -0.11, "HSE06": -0.1, "PBEsol": -0.15}, {"member": "hydroxylated monoclinic ZrO₂(-111), with 4.5 bridging OH per nm²", "note": "1s of C in aniline, bonded to 2 C and N; counted from free aniline's C bonded to N and 2 C; its sort is unchecked against measurements", "r²SCAN": -0.75, "HSE06": -0.74, "PBEsol": -0.8}], "agreement": {"margin": 0.1, "all methods": {"on_each_member's_sign": {"agree": 1, "disagree": 0, "too_close_to_tell": 1}, "on_each_pair's_order": {"agree": 1, "disagree": 0}}, "HSE06 against r²SCAN": {"on_each_member's_sign": {"agree": 1, "disagree": 0, "too_close_to_tell": 1}, "on_each_pair's_order": {"agree": 1, "disagree": 0}, "mean_difference": 0.01, "mean_absolute_difference_as_percent_of_the_mean_size": 2.3, "mean_absolute_difference_in_changes_between_members_as_percent_of_their_mean_size": 0.0}, "PBEsol against r²SCAN": {"on_each_member's_sign": {"agree": 2, "disagree": 0}, "on_each_pair's_order": {"agree": 1, "disagree": 0}, "mean_difference": -0.045, "mean_absolute_difference_as_percent_of_the_mean_size": 10.5, "mean_absolute_difference_in_changes_between_members_as_percent_of_their_mean_size": 1.6}}}, {"quantity": "shift from free aniline's C bonded to H and 2 C, in eV", "methods_and_checks": ["Plane-wave PAW DFT in VASP 6.6.1, as the difference of total energies with and without a core hole, corrected on a surface for the hole's periodic images. Each functional takes the same structure, which r²SCAN+rVV10 in our DFT code relaxed, mostly from a learned potential's proposal. Each element's binding energies are tied to one measured line, so the functionals' agreement on their size shows little, and it's their changes between members that test them. The runs have a frozen core, and on our test molecules r²SCAN's 2p shifts of Al, Si, P and S were on average 6 to 7% larger than all-electron PySCF's, by up to 0.6 eV, and some metals' were off by as large a share or more. A small shift whose initial- and final-state parts nearly cancel can be off by a larger one. A member with unlike atoms of an element gives the sort that its note names. Unless the quantity names an element, that atom can be of another element from one member to the next, as the one that binds comes first. Outside metals each face has its own zero, its vacuum level, so a change of binding energy between faces includes that of their potentials, and spectra wouldn't show it as it stands. Members can differ in their site and coverage, and their own records have the known errors."], "members": [{"member": "bare monoclinic ZrO₂(-111)", "note": "1s of C in aniline, bonded to H and 2 C; counted from free aniline's C bonded to H and 2 C (the one at 290.08 eV in r²SCAN, 1.39 and 1.39 Å from its heavy neighbours); its sort is unchecked against measurements. Of its like atoms that share a line, only the one with the hole gives the shift. They differ in the gas, so a step to another member can include a change of atom.", "r²SCAN": -0.05, "HSE06": -0.04, "PBEsol": -0.1}, {"member": "hydroxylated monoclinic ZrO₂(-111), with 4.5 bridging OH per nm²", "note": "1s of C in aniline, bonded to H and 2 C; counted from free aniline's C bonded to H and 2 C (the one at 289.86 eV in r²SCAN, 1.39 and 1.40 Å from its heavy neighbours); its sort is unchecked against measurements. Of its like atoms that share a line, only the one with the hole gives the shift. They differ in the gas, so a step to another member can include a change of atom.", "r²SCAN": -0.56, "HSE06": -0.54, "PBEsol": -0.6}], "agreement": {"margin": 0.1, "all methods": {"on_each_member's_sign": {"agree": 1, "disagree": 0, "too_close_to_tell": 1}, "on_each_pair's_order": {"agree": 1, "disagree": 0}}, "HSE06 against r²SCAN": {"on_each_member's_sign": {"agree": 1, "disagree": 0, "too_close_to_tell": 1}, "on_each_pair's_order": {"agree": 1, "disagree": 0}, "mean_difference": 0.015, "mean_absolute_difference_as_percent_of_the_mean_size": 4.9, "mean_absolute_difference_in_changes_between_members_as_percent_of_their_mean_size": 2.0}, "PBEsol against r²SCAN": {"on_each_member's_sign": {"agree": 1, "disagree": 0, "too_close_to_tell": 1}, "on_each_pair's_order": {"agree": 1, "disagree": 0}, "mean_difference": -0.045, "mean_absolute_difference_as_percent_of_the_mean_size": 14.8, "mean_absolute_difference_in_changes_between_members_as_percent_of_their_mean_size": 2.0}}}, {"quantity": "shift from the substrate's own line, of a surface atom that the species has changed, in eV", "methods_and_checks": ["Plane-wave PAW DFT in VASP 6.6.1, as the difference of total energies with and without a core hole, corrected on a surface for the hole's periodic images. Each functional takes the same structure, which r²SCAN+rVV10 in our DFT code relaxed, mostly from a learned potential's proposal. Each element's binding energies are tied to one measured line, so the functionals' agreement on their size shows little, and it's their changes between members that test them. The runs have a frozen core, and on our test molecules r²SCAN's 2p shifts of Al, Si, P and S were on average 6 to 7% larger than all-electron PySCF's, by up to 0.6 eV, and some metals' were off by as large a share or more. A small shift whose initial- and final-state parts nearly cancel can be off by a larger one. A member with unlike atoms of an element gives the sort that its note names. Unless the quantity names an element, that atom can be of another element from one member to the next, as the one that binds comes first. Outside metals each face has its own zero, its vacuum level, so a change of binding energy between faces includes that of their potentials, and spectra wouldn't show it as it stands. Members can differ in their site and coverage, and their own records have the known errors."], "members": [{"member": "bare monoclinic ZrO₂(-111)", "note": "3d5/2 of surface Zr bonded to 6 O, and to N of the species; its sort is unchecked against measurements", "r²SCAN": 0.09, "HSE06": 0.1, "PBEsol": 0.07}, {"member": "hydroxylated monoclinic ZrO₂(-111), with 4.5 bridging OH per nm²", "note": "3d5/2 of surface Zr bonded to 6 O, and to N of the species; its sort is unchecked against measurements", "r²SCAN": -0.04, "HSE06": -0.03, "PBEsol": -0.03}], "agreement": {"margin": 0.1, "all methods": {"on_each_member's_sign": {"agree": 0, "disagree": 0, "too_close_to_tell": 2}, "on_each_pair's_order": {"agree": 0, "disagree": 0, "too_close_to_tell": 1}}, "HSE06 against r²SCAN": {"on_each_member's_sign": {"agree": 0, "disagree": 0, "too_close_to_tell": 2}, "on_each_pair's_order": {"agree": 1, "disagree": 0}, "mean_difference": 0.01, "mean_absolute_difference_as_percent_of_the_mean_size": null, "mean_absolute_difference_in_changes_between_members_as_percent_of_their_mean_size": 0.0}, "PBEsol against r²SCAN": {"on_each_member's_sign": {"agree": 0, "disagree": 0, "too_close_to_tell": 2}, "on_each_pair's_order": {"agree": 0, "disagree": 0, "too_close_to_tell": 1}, "mean_difference": -0.005, "mean_absolute_difference_as_percent_of_the_mean_size": null, "mean_absolute_difference_in_changes_between_members_as_percent_of_their_mean_size": 23.1}}}]}